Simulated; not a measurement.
{"formula": "NaCl", "space_group": "Fm-3m", "property": "relaxed structure and ground state", "method": {"name": "MS2", "program": "VASP 6.6.1", "in_general": "The crystal is relaxed with density functional theory in VASP, a plane-wave PAW code, using MS2, a meta-GGA functional, with spin. DFT starts from a learned potential's guess (PET-MAD or PET-OMat) where that lies near the starting structure, and from the starting structure too where the guess goes far. A few collinear magnetic orders are tried wherever a moment survives, and the relaxation keeps the starting symmetry unless such an order lowers it. All this is at 0 K, for perfectly ordered crystals, without zero-point energy, spin–orbit coupling, a Hubbard U or long-range dispersion forces. VASP gives the energies, forces and stresses, and our own optimiser moves the atoms and the cell, with the stress corrected for the finite cutoff. In our tests, runs on one structure settled in states up to 0.17 eV per atom apart, and volumes were up to 8% too small."}, "values": {"volume_Å3_per_atom": 21.8, "density_g_per_cm3": 2.23, "formation_energy_eV_per_atom": -1.949, "band_gap_eV": 5.93, "least_direct_gap_eV": 5.93, "magnetic_order": "none"}, "structure": {"cell": {"a": 5.587}, "sites": [["Na", "4a", 0, 0, 0], ["Cl", "4b", 0.5, 0.5, 0.5]], "relaxed_in": "MS2", "starting_structure": "a measured one from the Crystallography Open Database", "before_relaxation": {"space_group": "Fm-3m", "cell": {"a": 5.639}, "sites": [["Na", "4a", 0, 0, 0], ["Cl", "4b", 0.5, 0.5, 0.5]]}}, "measured": ["Measured at 295 K: a = 5.639 Å (Jürgens et al., Inorganic Chemistry, 2000; COD 4300180). The relaxed volume is 2.7% smaller."], "notes_on_the_results": {"notes": ["Relaxed NaCl: space group Fm-3m, 2 atoms in the primitive cell, 21.80 Å³ per atom, 2.23 g/cm³", "Neighbours: Na has 6 Cl at 2.79 Å [NaCl₆ octahedron]. Cl has 6 Na at 2.79 Å. The shortest Na–Na distance is 3.95 Å.", "Formation energy: −1.949 eV per atom, from bcc Na (space group Im-3m) and Cl₂ molecules.", "Magnetism: no moments survive from a start with parallel spins.", "Band gap (MS2): 5.93 eV, direct, at Γ."]}, "run_times": {"this_calculation": ["VASP, MS2 single point, 2 runs (2 atoms): 28 s (5×5×5 k-mesh, spin-polarised, light settings) and 29 s (432 k-points) on 4 vCPUs (AMD EPYC).", "The learned potential PET-OMat, finite-difference Hessian to precondition DFT's relaxation (2 atoms): 16 s on 4 vCPUs (AMD EPYC).", "VASP, MS2 relaxation (2 atoms, 5×5×5 k-mesh, 3 steps): 35 s on 4 vCPUs (AMD EPYC).", "VASP, MS2 single point with band energies (2 atoms, 6×6×6 k-mesh, bands at 70 k-points): 46 s on 4 vCPUs (AMD EPYC).", "Together these used 10 vCPU-minutes."]}}